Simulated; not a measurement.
{"formula": "Ra3SrCa2W2O12", "space_group": "R3", "property": "relaxed structure and formation energy", "method": {"name": "r²SCAN", "program": "dft", "known_error": "On oxides and halides in our tests, it missed measured formation enthalpies by 0.07 eV per atom and volumes by 1% on average."}, "notes": ["A learned potential took the relaxation's first steps, and DFT finished it. No distortion of lower symmetry was looked for, except any that an order of spins or orbitals brings, so the crystal may be unstable against one.", "The values with spin–orbit coupling rest on a further run, with no atom moved. All the others leave it out.", "The hull is built from a list of measured and predicted phases of these elements, in the same method. Most of those were relaxed by a learned potential and then loosely by DFT, which in a few left the potential's cell as it was.", "In our tests the cohesive energies of 22 transition metals missed by 0.4 eV per atom on average, and a compound carries its elements' errors in proportion.", "A label such as Ra1 counts that element's sites, in the structure's order.", "Nearly all the compounds of Ra from which the hull is built are copies of like elements' compounds, so a missing competing phase is likelier than usual.", "Radium has no stable isotope, so this crystal is radioactive.", "In a wide-gap oxide of Ti, V, Nb, Ta, Mo or W, the gap in r²SCAN is typically 0 to 15% below the measured edge of absorption, by our tests."], "caution": "Some of these results are doubtful; see the notes after them.", "values": {"formation_energy_eV_per_atom": -3.008, "energy_above_hull_meV_per_atom": 18, "cohesive_energy_eV_per_atom": 6.03, "band_gap_eV": 3.35, "density_g_per_cm3": 7.76, "volume_Å3_per_atom": 15.03, "magnetic_order": "none", "formation_energy_with_spin_orbit_eV_per_atom": -3.002, "band_gap_with_spin_orbit_eV": 3.33, "dimensions_of_bonding": 3, "is_polar": true, "nearest_neighbours_Å": {"W–O": 1.93, "Ca–O": 2.3, "Sr–O": 2.65, "Ra–O": 2.82}, "neighbours": {"Ra1 and Ra2": "12 O at 2.82 to 3.17 Å [RaO₁₂ cuboctahedron]", "Ra3": "12 O at 2.89 to 3.09 Å [RaO₁₂ cuboctahedron]", "Sr": "12 O at 2.65 to 3.34 Å [distorted SrO₁₂ cuboctahedron]", "Ca1 and Ca2": "6 O at 2.30 to 2.32 Å [CaO₆ octahedron, angles 84 to 93°]", "W1 and W2": "6 O at 1.93 Å [WO₆ octahedron, angles 86 to 93°]", "O1 and O2": "1 W at 1.93 Å, 1 Ca at 2.30 to 2.31 Å, 3 Ra at 2.82 to 3.17 Å and 1 Sr at 2.88 to 3.02 Å", "O3": "1 W at 1.93 Å, 1 Ca at 2.31 Å, 2 Sr at 2.65 and 3.34 Å and 2 Ra at 2.96 and 3.04 Å", "O4": "1 W at 1.93 Å, 1 Ca at 2.32 Å and 4 Ra at 2.91 to 3.08 Å"}, "shortest_distances_of_other_pairs_Å": {"Sr–W": 3.55, "Ra–Ca": 3.6, "Ra–W": 3.61, "Sr–Ca": 3.63}, "lowest_mixture_of_other_formulas": [{"formula": "Ra2CaWO6", "space_group": "Fm-3m", "share_of_atoms": 0.75, "formation_energy_eV_per_atom": -3.015, "structure_is_by_analogy": true}, {"formula": "Sr2CaWO6", "space_group": "P2_1/c", "share_of_atoms": 0.25, "formation_energy_eV_per_atom": -3.058, "structure_is_from": "the Materials Project"}], "energy_above_that_mixture_meV_per_atom": 18}, "structure": {"cell": {"a": 5.977, "c": 29.149}, "sites": [["Ra", "3a", 0, 0, 0], ["Ra", "3a", 0, 0, 0.2495], ["Ra", "3a", 0, 0, 0.4995], ["Sr", "3a", 0, 0, 0.752], ["Ca", "3a", 0, 0, 0.1236], ["Ca", "3a", 0, 0, 0.6256], ["W", "3a", 0, 0, 0.3758], ["W", "3a", 0, 0, 0.8736], ["O", "9b", 0.0301, 0.4862, 0.0044], ["O", "9b", 0.0321, 0.4991, 0.5017], ["O", "9b", 0.1257, 0.7581, 0.0803], ["O", "9b", 0.1679, 0.8049, 0.5787]], "relaxed_in": "r²SCAN", "before_relaxation": {"source": "a guess, made by putting other elements into another crystal's structure, with its cell estimated from like compounds, by learned potentials and a fit to DFT's volumes", "space_group": "P1", "cell": {"a": 5.999, "b": 6.021, "c": 10.387, "alpha": 89.78, "beta": 73.27, "gamma": 60.15}, "sites": [["Ra", "1a", 0, 0, 0], ["Ra", "1a", 0.0012, 0.4987, 0.503], ["Ra", "1a", 0.5003, 0.7502, 0.2522], ["Sr", "1a", 0.5065, 0.2494, 0.7463], ["Ca", "1a", 0.25, 0.8742, 0.6296], ["Ca", "1a", 0.251, 0.3744, 0.1242], ["W", "1a", 0.748, 0.1252, 0.3814], ["W", "1a", 0.7527, 0.6239, 0.872], ["O", "1a", 0.0358, 0.6828, 0.7651], ["O", "1a", 0.4926, 0.5337, 0.977], ["O", "1a", 0.5054, 0.0228, 0.49], ["O", "1a", 0.5287, 0.2496, 0.2622], ["O", "1a", 0.5298, 0.4617, 0.4982], ["O", "1a", 0.5388, 0.7886, 0.7546], ["O", "1a", 0.5468, 0.965, 0.9857], ["O", "1a", 0.9352, 0.2856, 0.7592], ["O", "1a", 0.9623, 0.0002, 0.5015], ["O", "1a", 0.9647, 0.4866, 0.9931], ["O", "1a", 0.9713, 0.7853, 0.2651], ["O", "1a", 0.9894, 0.2299, 0.27]]}}, "notes_on_the_results": {"notes": ["The crystal's relaxation began in space group P1 with 20 atoms in the primitive cell, and ended within 0.03 Å of the higher symmetry of space group R3.", "Through their 12 O, Ra1 and Ra3 each share faces with 3 Ra, 3 Sr, 4 Ca and 4 W, and corners with 12 Ra. Through its 12 O, Ra2 shares faces with 6 Ra, 4 Ca and 4 W, and corners with 6 Ra and 6 Sr. Through its 12 O, Sr shares faces with 6 Ra, 4 Ca and 4 W, and corners with 6 Ra and 6 Sr. Through its 6 O, Ca1 shares faces with 5 Ra and 3 Sr, and corners with 6 W. Through its 6 O, Ca2 shares faces with 7 Ra and 1 Sr, and corners with 6 W. Through its 6 O, W1 shares faces with 5 Ra and 3 Sr, and corners with 6 Ca. Through its 6 O, W2 shares faces with 7 Ra and 1 Sr, and corners with 6 Ca.", "The formation energy is relative to bcc Ra, fcc Sr (ferromagnetic in r²SCAN, unlike the real metal; the moments lower that metal by about 8 meV per Sr atom), fcc Ca, bcc W and O₂ molecules.", "Another structure of this formula, one built by analogy with a form of Ba₃SrCa₂W₂O₁₂, in space group P1, is level with the crystal, and has nearly the same volume.", "No moments survive from a start with parallel spins.", "Whether the band gap is direct is left open, since the calculated cell is nearly 2 copies of a smaller one, whose bands it folds together."]}, "run_times": {"relaxation_and_ground_state": ["The learned potential PET-MAD, first guess at the structure, which DFT may not use (20 atoms): 21 s on 4 vCPUs (AMD EPYC).", "r²SCAN single point (20 atoms, 32 k-points, spin-polarised): 46 s on 16 vCPUs (Intel Xeon).", "r²SCAN single point (20 atoms, 24 k-points): 23 s on 4 vCPUs (Intel Xeon).", "r²SCAN relaxation, 2 runs (20 atoms): 2.0 min (140 k-points, 2 steps) and 2.1 min (32 k-points, 13 steps) on 16 vCPUs (Intel Xeon).", "r²SCAN single point with band energies, 3 runs (20 atoms, 32 k-points): from 22 s (bands at 30 k-points) to 74 s (bands at 145 k-points) on 16 vCPUs (Intel Xeon), summing to 2.6 min.", "r²SCAN+SOC single point with band energies (20 atoms, 24 k-points, bands at 9 k-points): 2.2 min on 16 vCPUs (Intel Xeon).", "Together these used 2.6 vCPU-hours."]}}